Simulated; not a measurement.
{"formula": "Mg3AsN", "space_group": "Pm-3m", "property": "phonon spectrum", "method": {"name": "harmonic phonons by finite displacements in r²SCAN", "program": "Our DFT code for the forces and phonopy 4.13 for the interpolation, with our own scripts for the force constants and sums", "known_error": "In our tests of r²SCAN, 11 of 136 crystals with a measured structure had an imaginary mode, and in 7 crystals whose lowest mode was at 20i to 73i cm⁻¹, VASP's lay within 9 cm⁻¹ of it."}, "notes": ["The force constants are from frozen waves at 10 distinct wavevectors, on a superlattice that is at least 16 Å across.", "The LO–TO splitting is from Born charges and ε∞ found by perturbation theory in our DFT code with r²SCAN.", "The optical frequencies at Γ are without the shift of the longitudinal modes.", "The zone's boundary is listed only where a wave doubles the cell.", "The dispersion's lines are in the reciprocal axes of the conventional cell, and run from Γ up to the wave that doubles the primitive cell. A point with * is interpolated, which is least sure for the lowest branches, and can make a real mode imaginary. At ζ = 0 the longitudinal modes have their shift for that direction.", "A negative frequency is an imaginary one.", "The remaining notes are on the crystal's structure and ground state.", "The gap in r²SCAN is typically 20 to 30% too narrow, by our tests."], "caution": "Some of these results are doubtful; see the notes after them.", "values": {"has_imaginary_modes": true, "most_imaginary_frequency_cm-1": -49, "most_imaginary_at": "R", "highest_frequency_cm-1": 630, "optical_frequencies_at_gamma_cm-1": [141, 141, 141, 170, 170, 170, 326, 326, 326, 560, 560, 560], "highest_longitudinal_frequency_at_gamma_cm-1": 629, "frequencies_at_zone_boundary_cm-1": {"R": [-49, -49, -49, 154, 154, 154, 268, 268, 268, 341, 341, 502, 530, 530, 530], "M": [-39, 112, 140, 140, 182, 182, 207, 207, 274, 340, 379, 487, 500, 500, 559], "X": [122, 122, 135, 135, 165, 188, 188, 193, 263, 335, 335, 403, 569, 569, 600]}, "dispersion_cm-1": {"(ζ, 0, 0)": {"ζ = 0": [0, 0, 0, 141, 141, 170, 170, 170, 213, 326, 326, 362, 560, 560, 629], "ζ = 1/8*": [47, 47, 69, 141, 141, 173, 173, 174, 220, 327, 327, 367, 561, 561, 628], "ζ = 1/4": [85, 85, 124, 141, 141, 179, 179, 182, 237, 330, 330, 379, 564, 564, 621], "ζ = 3/8*": [110, 110, 138, 138, 156, 185, 185, 190, 256, 333, 333, 395, 567, 567, 608], "ζ = 1/2": [122, 122, 135, 135, 165, 188, 188, 193, 263, 335, 335, 403, 569, 569, 600]}, "(ζ, ζ, 0)": {"ζ = 0": [0, 0, 0, 141, 141, 170, 170, 170, 213, 326, 326, 362, 560, 560, 629], "ζ = 1/8*": [57, 64, 96, 142, 142, 164, 175, 186, 225, 327, 328, 374, 554, 562, 627], "ζ = 1/4": [96, 106, 135, 144, 148, 165, 188, 192, 284, 321, 326, 406, 533, 564, 596], "ζ = 3/8*": [59, 114, 136, 149, 176, 179, 185, 201, 298, 334, 346, 455, 511, 543, 561], "ζ = 1/2": [-39, 112, 140, 140, 182, 182, 207, 207, 274, 340, 379, 487, 500, 500, 559]}, "(ζ, ζ, ζ)": {"ζ = 0": [0, 0, 0, 141, 141, 170, 170, 170, 213, 326, 326, 362, 560, 560, 629], "ζ = 1/8*": [70, 70, 113, 142, 142, 154, 193, 193, 226, 328, 328, 379, 555, 555, 624], "ζ = 1/4": [104, 104, 115, 142, 142, 144, 231, 231, 270, 327, 327, 415, 541, 541, 579], "ζ = 3/8*": [47, 61, 61, 144, 150, 150, 258, 258, 285, 335, 335, 447, 532, 532, 555], "ζ = 1/2": [-49, -49, -49, 154, 154, 154, 268, 268, 268, 341, 341, 502, 530, 530, 530]}}, "density_of_states": {"bin_width_cm-1": 40, "percent_of_modes": [1, 3, 10, 23, 8, 7, 4, 5, 12, 1, 3, 2, 2, 10, 7, 1], "percent_imaginary": 0.6}, "mean_frequency_cm-1": null, "zero_point_energy_meV_per_atom": null, "vibrational_entropy_J_per_K_mol_atoms": null, "isochoric_heat_capacity_J_per_K_mol_atoms": null}, "structure": {"cell": {"a": 4.204}, "sites": [["Mg", "3c", 0, 0.5, 0.5], ["As", "1a", 0, 0, 0], ["N", "1b", 0.5, 0.5, 0.5]], "relaxed_in": "r²SCAN", "starting_structure": "a calculated one from the Materials Project"}, "ground_state": {"method": "r²SCAN", "program": "our DFT code", "energy_above_hull_meV_per_atom": 0, "magnetic_order": "none"}, "notes_on_the_results": {"notes": ["There are imaginary modes at 3 of the 10 wavevectors that were calculated. The lowest calculated mode is 49i cm⁻¹ at R. It has 100% of its kinetic energy on Mg. Mg moves furthest. So the crystal would distort at 0 K, unless zero-point motion prevents it. Heat can make such a structure stable, which harmonic phonons can't show.", "The sums over the modes don't count as values, since they need every mode to be real. With every imaginary mode, which is 0.6% of all, taken as a real one of the same size, the sums over the zone give a mean frequency of 281 cm⁻¹, a zero-point energy of 52.3 meV per atom, and at 298 K an entropy of 24.5 and a heat capacity of 20.9 J/(K·mol of atoms)."]}, "run_times": {"this_property": ["Our DFT code, r²SCAN single point, 5 runs (5 atoms, 8×8×8 k-mesh): 7 to 23 s each on 4 vCPUs (AMD EPYC), summing to 96 s.", "Our DFT code, r²SCAN single point, 21 runs: from 9 s (10 atoms, 256 k-points) to 21 s (20 atoms, 128 k-points) on 16 vCPUs (AMD EPYC), summing to 5.7 min.", "Our DFT code, r²SCAN DFPT permittivity and Born charges with their ground state (5 atoms, 256 k-points, further k-points of its own for the field's response): 22 s on 4 vCPUs (AMD EPYC).", "phonopy, phonon spectrum and thermal properties from given force constants (5 atoms): 2 s on 4 vCPUs (AMD EPYC).", "phonopy, phonon density of states from given force constants (5 atoms): 3 s on 4 vCPUs (AMD EPYC).", "phonopy, phonon dispersion from given force constants (5 atoms): 2 s on 4 vCPUs (AMD EPYC).", "Together these used 99 vCPU-minutes."]}}